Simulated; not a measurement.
{"formula": "C8H6EuNO8", "space_group": "P-1", "property": "relaxed structure and formation energy", "method": {"name": "r²SCAN+rVV10", "program": "dft", "known_error": "On molecular and organic crystals with hydrogen in our tests, none with a Hubbard U, it put 14 formation energies 0.1 eV per atom below their measured enthalpies, and made volumes 5% too small, on average. Its competing phases and elements may have used one too. Put on one zero, their energies agreed within 0.13 meV per atom in nine of ten, but about one magnetic run in fifty ended in another state."}, "notes": ["The hull is built from a list of measured and predicted phases of these elements, in the same method. Most of those were relaxed by a learned potential and then loosely by DFT, which in a few left the potential's cell as it was.", "The formation energy leaves out zero-point energy, which matters with so much hydrogen.", "An organic compound can lie far above the hull and still keep, since its bonds change only over high barriers.", "The groups are judged by their atoms' distances, and leave out bonds to metals.", "A label such as H1 counts that element's sites, in the structure's order.", "Our list of phases has no other structure of this formula, so none was compared.", "r²SCAN puts Eu's filled 4f levels too high, which narrows the gap of a compound of divalent Eu or closes it, and its volume can be 5% too small. It also binds trivalent Eu too weakly, by about 0.6 eV for each Eu atom beyond its usual error, in our test against measurement.", "Beside the open 4f shell of trivalent Ce, Eu or Yb, the gap in r²SCAN+rVV10 usually opens at the 4f levels, and was 4 to 8 times too narrow in our tests on five oxides.", "r²SCAN+rVV10 can choose the wrong magnetic order, or give one to a crystal that really has none."], "caution": "Some of these results are doubtful; see the notes after them.", "structure": {"cell": {"a": 8.365, "b": 8.031, "c": 8.739, "alpha": 107.49, "beta": 113.25, "gamma": 89.42}, "sites": [["N", "2i", 0.0919, 0.3637, 0.2843], ["H", "2i", 0.0729, 0.1777, 0.8806], ["H", "2i", 0.1059, 0.6178, 0.6286], ["H", "2i", 0.2828, 0.3459, 0.1882], ["H", "2i", 0.3315, 0.7947, 0.9279], ["H", "2i", 0.3792, 0.8031, 0.5426], ["H", "2i", 0.3658, 0.6012, 0.4648], ["Eu", "2i", 0.3425, 0.2358, 0.6173], ["C", "2i", 0.0265, 0.2196, -0.0161], ["C", "2i", 0.0504, 0.9192, 0.5068], ["C", "2i", 0.0774, 0.6665, 0.7434], ["C", "2i", 0.147, 0.8231, 0.0474], ["C", "2i", 0.1444, 0.3133, 0.1511], ["C", "2i", 0.1984, 0.7622, 0.909], ["C", "2i", 0.2744, 0.9374, 0.2242], ["C", "2i", 0.459, 0.4376, 0.0307], ["O", "2i", 0.0396, 0.229, 0.5699], ["O", "2i", 0.2128, 0.0438, 0.3184], ["O", "2i", 0.2133, 0.9499, 0.5938], ["O", "2i", 0.2118, 0.4359, 0.4468], ["O", "2i", 0.3578, 0.3064, 0.9135], ["O", "2i", 0.4348, 0.9231, 0.2665], ["O", "2i", 0.4328, 0.711, 0.4848], ["O", "2i", 0.5023, 0.4781, 0.1937]], "relaxed_in": "r²SCAN+rVV10", "before_relaxation": {"source": "a measured one from the Crystallography Open Database", "space_group": "P-1", "cell": {"a": 8.275, "b": 8.484, "c": 9.092, "alpha": 111.47, "beta": 112.79, "gamma": 90.19}, "sites": [["N", "2i", 0.1087, 0.3565, 0.2977], ["H", "2i", 0.0873, 0.1728, 0.9106], ["H", "2i", 0.1034, 0.6237, 0.6461], ["H", "2i", 0.2888, 0.323, 0.1987], ["H", "2i", 0.3103, 0.7744, 0.9315], ["H", "2i", 0.378, 0.794, 0.518], ["H", "2i", 0.382, 0.628, 0.49], ["Eu", "2i", 0.3478, 0.2388, 0.6117], ["C", "2i", 0.0466, 0.2124, 0.0002], ["C", "2i", 0.0523, 0.9238, 0.5075], ["C", "2i", 0.0653, 0.6675, 0.7373], ["C", "2i", 0.1313, 0.8182, 0.0392], ["C", "2i", 0.1656, 0.301, 0.1708], ["C", "2i", 0.1874, 0.7559, 0.9059], ["C", "2i", 0.2615, 0.9239, 0.2231], ["C", "2i", 0.458, 0.4371, 0.0243], ["O", "2i", 0.0397, 0.2215, 0.5558], ["O", "2i", 0.2069, 0.042, 0.3136], ["O", "2i", 0.2187, 0.9638, 0.5849], ["O", "2i", 0.2307, 0.4313, 0.4647], ["O", "2i", 0.3589, 0.3035, 0.9017], ["O", "2i", 0.4172, 0.8892, 0.2732], ["O", "2i", 0.4349, 0.7164, 0.5], ["O", "2i", 0.499, 0.4797, 0.1841]]}}, "values": {"formation_energy_eV_per_atom": -0.894, "energy_above_hull_meV_per_atom": 221, "cohesive_energy_eV_per_atom": 5.3, "band_gap_eV": 0.5, "gap_is_direct": true, "least_direct_gap_eV": 0.5, "density_g_per_cm3": 2.58, "volume_Å3_per_atom": 10.64, "magnetic_order": "ferromagnetic", "kind_of_order_is_decided_in_this_method": false, "net_moment_μB_per_formula_unit": 6.0, "covalent_groups_of_non_metals_per_formula_unit": {"C6H4NO3": 1, "H2O": 1, "C2O4": 1}, "dimensions_of_bonding": 3, "is_polar": false, "nearest_neighbours_Å": {"H–O": 0.98, "H–C": 1.08, "C–O": 1.25, "N–O": 1.32, "C–C": 1.37, "Eu–O": 2.32}, "neighbours": {"N": "1 O at 1.32 Å and 2 C at 1.35 Å", "H1, H2, H3 and H4": "1 C at 1.08 Å", "H5 and H6": "1 O at 0.98 Å, facing 1 O at 1.79 to 1.91 Å (O–H···O 163 to 166°)", "Eu": "8 O at 2.32 to 2.47 Å", "C1 and C6": "1 H at 1.08 Å and 2 C at 1.37 to 1.39 Å (C–C–C 120°)", "C2, C7 and C8": "2 O at 1.25 to 1.26 Å (125 to 127° apart) and 1 C at 1.49 to 1.55 Å", "C3 and C5": "1 H at 1.08 Å, 1 N at 1.35 Å and 1 C at 1.37 to 1.38 Å (N–C–C 119 to 120°)", "C4": "3 C (2 at 1.39 and 1 at 1.49 Å)", "O1, O2, O3, O5, O6 and O8": "1 C at 1.25 to 1.26 Å and 1 Eu at 2.32 to 2.46 Å", "O4": "1 N at 1.32 Å and 1 Eu at 2.47 Å", "O7": "2 H at 0.98 Å (104° apart) and 1 Eu at 2.47 Å"}, "lowest_mixture_of_other_formulas": [{"formula": "NH4HCO3", "space_group": "Pccn", "share_of_atoms": 0.417, "formation_energy_eV_per_atom": -0.965, "structure_is_from": "the Materials Project"}, {"formula": "Eu2(CO3)3", "space_group": "C2", "share_of_atoms": 0.292, "formation_energy_eV_per_atom": -2.217, "structure_is_by_analogy": true}, {"formula": "C", "share_of_atoms": 0.229}, {"formula": "H2O", "space_group": "R-3", "share_of_atoms": 0.062, "formation_energy_eV_per_atom": -1.067, "structure_is_from": "the Materials Project"}], "energy_above_that_mixture_meV_per_atom": 221}, "measured": ["Measured at 93 K: a = 8.275 Å, b = 8.484 Å, c = 9.092 Å, α = 111.47°, β = 112.79° and γ = 90.19° (Zhang et al., New Journal of Chemistry, 2010; COD 7053659). The relaxed volume is 5.4% smaller. In the measured cell, the relaxed fractional coordinates put the farthest atom 0.36 Å from its measured place.", "Measured: volume 11.24 Å³/atom (93 K, diffraction)."], "notes_on_the_results": {"notes": ["DFT reaches this structure both by itself and after a learned potential has taken the relaxation's first steps. No distortion of lower symmetry was looked for, except any that an order of spins or orbitals brings, so the crystal may be unstable against one.", "The lowest orders that were compared lie within 1 meV per magnetic atom of each other, so in this method the crystal would order only below about 10 K, if at all, unless other pairs of spins couple more strongly.", "Its volume ends 5% smaller than in the measured structure from which it began.", "The formation energy is relative to N₂ molecules, H₂ molecules, distorted bcc Eu (antiferromagnetic in r²SCAN+rVV10), graphite and O₂ molecules.", "Its Eu has a moment of about 6 μB, which marks it as trivalent, or nearly so. The real trivalent ion has no moment in its ground state, since its orbital moment, which is left out here, cancels its spin. r²SCAN+rVV10 also puts its one empty majority-spin 4f level at or just above the Fermi level, which closes any real gap or makes it far too narrow.", "The magnetic order is undecided, since the lowest states are too close to rank with confidence.", "The band gap is direct, at the zone-boundary point k = (0, 0.5, −0.5). Both edges of the gap belong to the majority spin. The valence bands are as high at the zone-boundary point k = (0.5, −0.5, 0), to within 0.01 eV. Here k is in the reciprocal axes of the conventional cell."]}, "run_times": {"relaxation_and_ground_state": ["The learned potential PET-OMat, first guess at the structure, which DFT may not use (48 atoms): 25 s on 4 vCPUs (Intel Xeon).", "r²SCAN+rVV10 single point, 31 runs (spin-polarised): from 18 s (48 atoms, 36 k-points, light settings) to 97 s (96 atoms, 40 k-points) on 16 vCPUs (AMD EPYC), summing to 21 min.", "r²SCAN+rVV10 relaxation, 6 runs (spin-polarised): from 21 s (48 atoms, 3×3×3 k-mesh, 2 steps) to 3.5 min (96 atoms, 24 k-points, 13 steps) on 16 vCPUs (AMD EPYC), summing to 7.7 min.", "r²SCAN+rVV10 single point with band energies, 2 runs (48 atoms, 80 k-points, spin-polarised): 51 s (bands at 31 k-points) and 88 s (bands at 156 k-points) on 16 vCPUs (AMD EPYC).", "Together these used 8.4 vCPU-hours."]}}